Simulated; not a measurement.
{"formula": "C2H2BNF4", "space_group": "P2_1", "property": "band gap under pressure", "method": {"name": "r²SCAN+rVV10, from cells of slightly less and more volume with the shape and atoms relaxed, at 0 K", "program": "dft", "known_error": "In our tests of r²SCAN on nine mostly stiff crystals without moments, the gap's dE/d ln V was on average 1.0 eV from the measured one and its dE/dP 7 meV per GPa, though a soft crystal's error per GPa can be many times that."}, "notes": ["Its molecules, chains or layers are only weakly bound to one another, so the modulus, and any slope per GPa, is rough.", "The remaining notes are on the crystal's structure and ground state.", "In a crystal of molecules, the gap in r²SCAN+rVV10 was typically 35 to 45% narrower than by G₀W₀ in our tests."], "caution": "Some of these results are doubtful; see the notes after them.", "structure": {"cell": {"a": 5.067, "b": 5.498, "c": 7.623, "beta": 94.83}, "sites": [["C", "2a", 0.0458, 0, 0.2077], ["C", "2a", 0.2487, 0.8129, 0.2376], ["H", "2a", -0.0298, 0.0451, 0.3336], ["H", "2a", 0.1341, 0.1589, 0.1504], ["B", "2a", 0.371, 0.9581, 0.7212], ["N", "2a", 0.4057, 0.6649, 0.2595], ["F", "2a", 0.1552, 0.4102, 0.9072], ["F", "2a", 0.162, 0.0531, 0.6156], ["F", "2a", 0.3049, 0.9096, 0.8887], ["F", "2a", 0.4826, 0.7594, 0.6457]], "relaxed_in": "r²SCAN+rVV10", "starting_structure": "a measured one from the Crystallography Open Database"}, "values": {"gap_slope_with_pressure_meV_per_GPa": -44.6, "gap_slope_with_log_volume_eV": 0.64, "least_direct_gap_slope_with_log_volume_eV": 0.5, "hydrostatic_bulk_modulus_GPa": 14.4}, "ground_state": {"method": "r²SCAN+rVV10", "program": "dft", "energy_above_hull_meV_per_atom": 282, "band_gap_eV": 6.43, "magnetic_order": "none"}, "notes_on_the_results": {"notes": ["With 2% less and more volume (steps of 0.02 in ln V), and the shape and atoms relaxed, the pressure changes by +0.31 and −0.27 GPa, which is a bulk modulus of 14.4 GPa. Each 1% of volume changes a by 0.22%, b by 0.31% and c by 0.52%, and the angles too.", "The r²SCAN+rVV10 gap changes by −12 meV when squeezed and by +14 meV when stretched, so dE/d ln V is 0.64 eV and dE/dP is −44.6 meV per GPa.", "The least direct gap changes by −9 meV when squeezed and by +11 meV when stretched, so its dE/d ln V is 0.50 eV and its dE/dP is −34.7 meV per GPa.", "In this method a strain lowers the structure's energy, so it is mechanically unstable, and these results are for it with its symmetry kept.", "A slope of under 1 eV in the volume is within the method's error, so even its sign is unsure.", "The remaining notes are on the crystal's structure and ground state.", "Its volume ends 9% smaller than in the measured structure from which it began. The calculation leaves out thermal and zero-point expansion."]}, "run_times": {"this_property": ["r²SCAN+rVV10 relaxation in a fixed cell, 9 runs (20 atoms, 200 k-points): from 12 s (1 step) to 44 s (6 steps) on 16 vCPUs (Intel Xeon), summing to 4.4 min.", "r²SCAN+rVV10 single point with band energies, 3 runs (20 atoms, bands at 71 k-points): from 12 s (48 k-points) to 15 s (40 k-points) on 16 vCPUs (Intel Xeon), summing to 40 s.", "Together these used 81 vCPU-minutes."]}}